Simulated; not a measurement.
{"formula": "Ni2RhZn6", "space_group": "P-3m1", "property": "relaxed structure and formation energy", "method": {"name": "r²SCAN", "program": "dft", "known_error": "On alloys and other crystals with few anions or none in our tests, it missed measured formation enthalpies by 0.05 eV per atom and volumes by 1.5% on average. Its competing phases and elements may have used any of our builds. Put on one zero, their energies agreed within 0.13 meV per atom in nine of ten, but about one magnetic run in fifty ended in another state."}, "notes": ["A learned potential took the relaxation's first steps, and DFT finished it. No distortion of lower symmetry was looked for, except any that an order of spins or orbitals brings, so the crystal may be unstable against one.", "The hull is built from a list of measured and predicted phases of these elements, in the same method. Most of those were relaxed by a learned potential and then loosely by DFT, which in a few left the potential's cell as it was.", "In our tests the cohesive energies of 22 transition metals missed by 0.4 eV per atom on average, and a compound carries its elements' errors in proportion.", "The states at the Fermi level are averaged over about 0.1 eV.", "A label such as Zn1 counts that element's sites, in the structure's order.", "The formation energy is relative to ferromagnetic fcc Ni, fcc Rh and hcp Zn.", "Our list of phases has no other structure of this formula, so none was compared."], "values": {"formation_energy_eV_per_atom": -0.213, "energy_above_hull_meV_per_atom": 88, "cohesive_energy_eV_per_atom": 2.83, "band_gap_eV": 0.0, "states_at_fermi_level_per_eV_per_atom": 0.49, "unenhanced_sommerfeld_coefficient_mJ_per_K2_per_mol_of_atoms": 1.16, "density_g_per_cm3": 8.86, "volume_Å3_per_atom": 12.75, "magnetic_order": "none", "dimensions_of_bonding": 3, "is_polar": false, "nearest_neighbours_Å": {"Rh–Zn": 2.49, "Ni–Zn": 2.5}, "neighbours": {"Ni": "11 Zn at 2.50 to 2.90 Å and 3 Rh at 2.98 Å", "Rh": "8 Zn (2 at 2.49 and 6 at 2.53 Å) and 6 Ni at 2.98 Å", "Zn1": "1 Rh at 2.49 Å, 3 Ni at 2.50 Å and 10 Zn at 2.56 to 3.01 Å", "Zn2": "4 Ni (1 at 2.54 and 3 at 2.90 Å) and 10 Zn (7 at 2.55 to 2.59 and 3 at 3.01 Å)", "Zn3": "3 Rh at 2.53 Å, 4 Ni (3 at 2.57 and 1 at 2.60 Å) and 7 Zn (1 at 2.59 and 6 at 2.91 Å)"}, "lowest_mixture_of_other_formulas": [{"formula": "RhZn3", "space_group": "I4/mmm", "share_of_atoms": 0.444, "formation_energy_eV_per_atom": -0.386, "structure_is_from": "Alexandria"}, {"formula": "NiZn", "space_group": "P4/mmm", "share_of_atoms": 0.348, "formation_energy_eV_per_atom": -0.254, "structure_is_from": "the Materials Project"}, {"formula": "Ni16Zn53", "space_group": "Cmce", "share_of_atoms": 0.207, "formation_energy_eV_per_atom": -0.201, "structure_is_from": "the Materials Project"}], "energy_above_that_mixture_meV_per_atom": 88}, "structure": {"cell": {"a": 4.14, "c": 7.733}, "sites": [["Ni", "2d", "1/3", "2/3", 0.2292], ["Rh", "1a", 0, 0, 0], ["Zn", "2c", 0, 0, 0.3222], ["Zn", "2d", "1/3", "2/3", 0.5582], ["Zn", "2d", "1/3", "2/3", 0.8929]], "relaxed_in": "r²SCAN", "before_relaxation": {"source": "a calculated one from the Alexandria database", "space_group": "P-3m1", "cell": {"a": 4.194, "c": 7.918}, "sites": [["Ni", "2d", "1/3", "2/3", 0.2316], ["Rh", "1a", 0, 0, 0], ["Zn", "2c", 0, 0, 0.3191], ["Zn", "2d", "1/3", "2/3", 0.5591], ["Zn", "2d", "1/3", "2/3", 0.8942]]}}, "notes_on_the_results": {"notes": ["No lower state came from starting with parallel or opposed spins. The first, coarse run had moments, which died in the relaxation."]}, "run_times": {"relaxation_and_ground_state": ["The learned potential PET-OMat, first guess at the structure, which DFT may not use (9 atoms): 7 s on 4 vCPUs (Intel Xeon).", "r²SCAN single point, 9 runs (9 atoms): from 10 s (108 k-points, spin-polarised) to 33 s (375 k-points, spin-polarised, light settings) on 4 vCPUs, summing to 3.2 min.", "r²SCAN single point, 4 runs (18 atoms, spin-polarised, light settings): from 6 s (225 k-points) to 20 s (250 k-points) on 16 vCPUs (AMD EPYC), summing to 51 s.", "r²SCAN relaxation, 3 runs (9 atoms): from 9 s (972 k-points, 5 steps) to 20 s (375 k-points, spin-polarised, 7 steps) on 16 vCPUs (AMD EPYC), summing to 42 s.", "r²SCAN single point with band energies (9 atoms, 450 k-points, bands at 238 k-points): 8 s on 16 vCPUs (AMD EPYC).", "Together these used 40 vCPU-minutes."]}}